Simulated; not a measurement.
{"formula": "LiPbScO4", "space_group": "Imma", "property": "refractive index and optical absorption", "method": {"name": "r²SCAN by independent particles, moved to HSE06's gap, without excitons, local fields, phonons or spin–orbit coupling", "program": "dft", "known_error": "In our tests on 54 crystals with direct gaps over 1.2 eV, it missed the refractive index measured below the gap by 3% on average, while Abbe numbers were about a quarter too high, and absorption near the edge was often only half the measured."}, "notes": ["If p, d or f levels of Pb form a band edge, spin–orbit coupling mixes them, which can brighten a weak or forbidden transition, though not one that parity forbids, and can shrink the spread between polarisations.", "The onsets share the error of HSE06's gap. In our tests on 150 semiconductors to which it gave 1 to 4 eV, HSE06 missed the measured gap by 0.3 eV on average, and was up to about 1 eV too narrow in ionic ones.", "The remaining notes are on the crystal's structure and ground state.", "The gap in r²SCAN is typically 20 to 30% too narrow, by our tests."], "values": {"refractive_index_at_long_wavelengths": 2.03, "electronic_permittivity": 4.12, "refractive_index_at_589_nm": 2.11, "refractive_index_at_589_nm_by_polarisation": {"along a": 2.1, "along b": 2.11, "along c": 2.13}, "birefringence_at_long_wavelengths": 0.023, "birefringence_at_589_nm": 0.028, "abbe_number": null, "onset_of_direct_absorption_at_1_per_μm_eV": 2.9, "onset_above_band_gap_eV": 0.32, "onset_of_direct_absorption_at_10_per_μm_eV": 3.96, "direct_absorption_at_589_nm_per_μm": 0, "efficiency_of_an_ideal_solar_cell_0.5_μm_thick_by_direct_absorption_percent": 5.7}, "structure": {"cell": {"a": 6.287, "b": 6.497, "c": 8.975}, "sites": [["Li", "4e", 0, 0.25, 0.6305], ["Pb", "4a", 0, 0, 0], ["Sc", "4c", 0.25, 0.25, 0.25], ["O", "8h", 0, 0.0312, 0.2408], ["O", "8i", 0.2359, 0.25, 0.0098]], "relaxed_in": "r²SCAN", "starting_structure": "a calculated one from the Alexandria database"}, "ground_state": {"method": "r²SCAN", "program": "dft", "energy_above_hull_meV_per_atom": 62, "magnetic_order": "none"}, "notes_on_the_results": {"notes": ["Every transition is moved up by 0.84 eV, which makes the least direct gap 2.58 eV, as in HSE06. That is also its band gap.", "The transition across r²SCAN's least direct gap, at Γ, is forbidden or nearly so: its Kane energy 2|p|²/m is under 0.01 eV. The first transition at that point whose mean Kane energy is 1 eV or more lies 0.51 eV higher.", "Direct absorption that is under 1 per μm, but can still matter in a thick piece, begins at the least direct gap of 2.58 eV.", "Some polarisation reaches 1 per μm at 2.78 eV, and at 3.06 eV all of them do, a spread of 0.28 eV. By axis, it is first reached at 2.78 eV along a, 2.96 eV along b and 3.06 eV along c.", "Up to 10 eV, the mean ε₂, smoothed by 0.1 eV, has peaks of 4.1 at 7.0 eV, 5.0 at 8.8 eV and 5.5 at 9.6 eV.", "The mean index rises by 0.0781 from 656 to 486 nm, for an Abbe number of 14.2, which doesn't count, since the crystal absorbs at or near those wavelengths.", "Sunlight (AM1.5G) offers 5.3 mA/cm² above the band gap of 2.58 eV, of which a film 500 nm thick on a mirror, with no reflection at its front, absorbs 2.7. With only the radiative loss of a perfect absorber with that gap, a film's efficiency would be 5.7%."]}, "run_times": {"this_property": ["HSE06 single point with band energies (14 atoms, 4×4×4 k-mesh, bands at 1 k-point): 14 s on 16 vCPUs (Intel Xeon).", "r²SCAN single point with independent-particle optics (14 atoms, 108 k-points, 54-point k-mesh for the optics, 103 bands, k·p interpolation between the k-points): 45 s on 4 vCPUs (Intel Xeon).", "r²SCAN single point with independent-particle optics (14 atoms, 108 k-points, 1 k-point for the optics, 31 empty bands): 23 s on 4 vCPUs (Intel Xeon).", "Together these used 8.3 vCPU-minutes."]}}